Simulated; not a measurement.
{"series": "Films of NiSi (MnP type) with diffuse faces", "what_changes": "the face and the current's direction", "about": "These values are gathered from the members' own records, and the series may have further members that aren't given here. A pair of members is compared in the methods that have both. The methods disagree on it if two put it in opposite orders, each by more than any stated margin, and it's otherwise too close to tell if one is within that margin. Signs are counted likewise. A percentage is null where the mean size is within the margin. Agreement between methods doesn't show that they're right.", "quantities": [{"quantity": "the resistivity at 10 nm and 295 K, in µΩ cm", "methods_and_checks": ["Plane-wave PAW DFT, on perfect crystals, each at its functional's own 0 K lattice. Each film or square line is a flawless single crystal at 295 K, with the bulk's bands, and with walls that are assumed to scatter every electron diffusely. Grain boundaries, liners, surface states and confinement are left out, so the narrowest widths only show that model's limit. It's solved in the relaxation-time approximation, in which each state takes the transport time of the nearest patch of the Fermi surface in the bulk's full Boltzmann solution for scattering by phonons. A mean is over 192 evenly spread orientations, as for long grains in series. This model passed its lab check on elemental metals' films. With diffuse faces the main method differed from 16 measured rises in resistivity of thin single-crystal films, of 6 elemental metals and nearly all from one laboratory, by 39% on average (12 too low), where our limit for passing is 50%, and gave about half of the one magnet's. It differed from 12 less certain values by a factor of 1.5 on average. An earlier study of this model missed a stricter limit on more films. Lines are unchecked. No compound has a firm check. The indices count a conventional cell whose a, b and c are 5.11, 3.34 and 5.57 Å."], "members": [{"member": "(001), with the current along [010]", "r²SCAN": 15.0, "PBEsol": 14.3, "RPBE": 16.2}, {"member": "(001), with the current at right angles to [010]", "r²SCAN": 11.5, "PBEsol": 11.2, "RPBE": 12.1}, {"member": "(100), with the current along [010]", "r²SCAN": 16.3, "PBEsol": 15.5, "RPBE": 17.8}, {"member": "(100), with the current at right angles to [010]", "r²SCAN": 13.5, "PBEsol": 12.7, "RPBE": 15.1}, {"member": "(010), with the current along [100]", "r²SCAN": 13.1, "PBEsol": 12.9, "RPBE": 13.8}, {"member": "(010), with the current at right angles to [100]", "r²SCAN": 15.2, "PBEsol": 15.0, "RPBE": 17.0}, {"member": "(110), with the current along [001]", "r²SCAN": 14.4, "PBEsol": 14.1, "RPBE": 16.2}, {"member": "(110), with the current at right angles to [001]", "r²SCAN": 14.7, "PBEsol": 14.4, "RPBE": 15.7}, {"member": "(101), with the current along [010]", "r²SCAN": 15.4, "PBEsol": 14.7, "RPBE": 16.7}, {"member": "(101), with the current at right angles to [010]", "r²SCAN": 17.0, "PBEsol": 16.7, "RPBE": 18.4}, {"member": "(011), with the current along [100]", "r²SCAN": 12.6, "PBEsol": 12.4, "RPBE": 13.3}, {"member": "(011), with the current at right angles to [100]", "r²SCAN": 18.0, "PBEsol": 17.3, "RPBE": 19.5}, {"member": "(111), with the current along [1-10]", "r²SCAN": 14.7, "PBEsol": 14.4, "RPBE": 15.6}, {"member": "(111), with the current at right angles to [1-10]", "r²SCAN": 17.9, "PBEsol": 17.4, "RPBE": 19.5}], "agreement": {"margin": 0.2, "all methods": {"on_each_member's_sign": {"agree": 14, "disagree": 0}, "on_each_pair's_order": {"agree": 81, "disagree": 2, "too_close_to_tell": 8}}, "PBEsol against r²SCAN": {"on_each_member's_sign": {"agree": 14, "disagree": 0}, "on_each_pair's_order": {"agree": 83, "disagree": 0, "too_close_to_tell": 8}, "mean_difference": -0.45, "mean_absolute_difference_as_percent_of_the_mean_size": 3.0, "mean_absolute_difference_in_changes_between_members_as_percent_of_their_mean_size": 11.9}, "RPBE against r²SCAN": {"on_each_member's_sign": {"agree": 14, "disagree": 0}, "on_each_pair's_order": {"agree": 84, "disagree": 2, "too_close_to_tell": 5}, "mean_difference": 1.26, "mean_absolute_difference_as_percent_of_the_mean_size": 8.4, "mean_absolute_difference_in_changes_between_members_as_percent_of_their_mean_size": 21.6}}}]}